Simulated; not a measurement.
{"formula": "BeAl2O4", "space_group": "Pnma", "property": "relaxed structure and ground state", "method": {"name": "PBEsol", "program": "dft", "in_general": "The crystal is relaxed with density functional theory in a plane-wave PAW code, using PBEsol, a GGA functional, with spin. DFT starts from a learned potential's guess (PET-MAD or PET-OMat) where that lies near the starting structure, and from the starting structure too where the guess goes far. A few collinear magnetic orders are tried wherever a moment survives, and the relaxation keeps the starting symmetry unless such an order lowers it. All this is at 0 K, for perfectly ordered crystals, without zero-point energy, spin–orbit coupling, a Hubbard U or long-range dispersion forces."}, "values": {"volume_Å3_per_atom": 8.18, "density_g_per_cm3": 3.68, "formation_energy_eV_per_atom": -3.031, "band_gap_eV": 6.27, "least_direct_gap_eV": 6.27, "magnetic_order": "none"}, "structure": {"cell": {"a": 9.422, "b": 5.486, "c": 4.433}, "sites": [["Be", "4c", 0.0925, 0.25, 0.4326], ["Al", "4a", 0, 0, 0], ["Al", "4c", 0.2725, 0.25, 0.9948], ["O", "4c", 0.0904, 0.25, 0.7866], ["O", "4c", 0.4334, 0.25, 0.2405], ["O", "8d", 0.1635, 0.0158, 0.2566]], "relaxed_in": "PBEsol", "starting_structure": "a measured one from the Crystallography Open Database", "before_relaxation": {"space_group": "Pnma", "cell": {"a": 9.396, "b": 5.471, "c": 4.424}, "sites": [["Be", "4c", 0.0929, 0.25, 0.4333], ["Al", "4a", 0, 0, 0], ["Al", "4c", 0.2731, 0.25, 0.9949], ["O", "4c", 0.0901, 0.25, 0.7874], ["O", "4c", 0.433, 0.25, 0.2422], ["O", "8d", 0.1631, 0.0154, 0.2568]]}}, "measured": ["Measured at 298 K: a = 9.396 Å, b = 5.471 Å and c = 4.424 Å (Hazen and Finger, Physics and Chemistry of Minerals, 1987; COD 9005861). The relaxed volume is 0.8% larger. In the measured cell, the relaxed fractional coordinates put every atom within 0.01 Å of its measured place."], "notes_on_the_results": {"notes": ["Relaxed BeAl₂O₄: space group Pnma, 28 atoms in the primitive cell, 8.18 Å³ per atom, 3.68 g/cm³", "Neighbours: Be has 4 O (1 at 1.57, 2 at 1.64 and 1 at 1.68 Å) [BeO₄ tetrahedron, angles 98 to 119°]. Al1 has 6 O (2 at 1.87, 2 at 1.90 and 2 at 1.92 Å) [AlO₆ octahedron, angles 83 to 97°]. Al2 has 6 O at 1.87 to 2.01 Å [AlO₆ octahedron, angles 79 to 100°]. O1 has 1 Be at 1.57 Å and 3 Al (2 at 1.87 and 1 at 1.95 Å). O2 has 1 Be at 1.68 Å and 3 Al (1 at 1.87 and 2 at 1.90 Å). O3 has 1 Be at 1.64 Å and 3 Al (1 at 1.90, 1 at 1.92 and 1 at 2.01 Å). The shortest Be–Al distance is 2.51 Å, Al–Al 2.74 Å and Be–Be 3.30 Å.", "Formation energy: −3.031 eV per atom, from hcp Be (space group P6_3/mmc), fcc Al (space group Fm-3m) and O₂ molecules.", "Magnetism: no moments survive from a start with parallel spins.", "Band gap (PBEsol): 6.27 eV, direct, at Γ."]}, "run_times": {"this_calculation": ["PBEsol single point, 2 runs (28 atoms): 17 s (180 k-points) and 18 s (48 k-points, spin-polarised) on 4 vCPUs (Intel Xeon).", "PBEsol relaxation (28 atoms, 48 k-points, 4 steps): 23 s on 4 vCPUs (Intel Xeon).", "PBEsol single point with band energies (28 atoms, 48 k-points, bands at 86 k-points): 7 s on 16 vCPUs (Intel Xeon).", "PBEsol single point with band energies (28 atoms, 48 k-points, bands at 4 k-points): 6 s on 4 vCPUs (Intel Xeon).", "Together these used 6.1 vCPU-minutes."]}}